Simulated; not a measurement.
{"formula": "Mn2Fe", "space_group": "Cm", "property": "orbital make-up of the electronic states", "method": {"name": "r²SCAN, with Löwdin's projections of the states", "program": "our DFT code", "known_error": "In our tests on 61 crystals, our DFT code and VASP agreed within 0.05 eV on a centre and 1 point on a share nine times in ten, but another choice of orbitals often changes a share by 10 to 60% of itself, and typically moves a centre by 0.1 eV, or by 0.3 for an early metal's d and 0.7 for a metal's p."}, "notes": ["Our DFT code projects the states on free atoms' orbitals, made orthogonal by Löwdin's method, and our own script averages over energy, so counts and shares are approximate.", "A shell's centre is the mean energy of the middle 80% of its filled states, over all its element's atoms, and its marks are the means around their 10% and 90% points. Its count includes its share of the bonds, so a formally empty shell has one too.", "Energies are from the Fermi level, and states are counted down to −12 eV. A shell may have gaps between its marks, so its centre is a mean and needn't be a level. Weight in a distant band can pull a mark far out, and the centre too.", "Densities of states are of both spins, and are converged to about 5%, except beside narrow peaks and in dips. Those at the Fermi level are averaged over about 0.1 eV, so beside a steep edge they take in its tail.", "The rest of the states lies in shells that aren't named, such as most elements' outer s, or in no orbital, as between the atoms. Most metals' empty p shells aren't projected on, so their neighbours' counts and shares take in part of that weight.", "The remaining notes are on the crystal's structure and ground state.", "r²SCAN puts the magnetic metals Cr, Fe and Co too low in energy beside many of their compounds, so one that has been made can seem unstable, most of all where that element is among its competing phases.", "r²SCAN can give a metal moments that are too large, or that the real one lacks, and can choose the wrong order.", "r²SCAN's large moments on Mn made several metals' volumes over 5% too large in our tests."], "caution": "The crystal's structure or ground state is in some doubt; see the notes after the results.", "values": {"filled_shells": {"Mn 3d": {"electrons_per_atom": 5.7, "centre_eV": -2.97, "lower_mark_eV": -4.5, "upper_mark_eV": -1.0}, "Fe 3d": {"electrons_per_atom": 6.8, "centre_eV": -2.44, "lower_mark_eV": -4.5, "upper_mark_eV": -0.7}}, "states_at_the_fermi_level_per_eV_per_atom": 0.55, "mean_states_per_eV_per_atom_in_ranges_from_the_fermi_level": {"−1.5 to 0 eV": 0.96, "−0.3 to 0 eV": 0.67, "0 to 0.3 eV": 0.61, "0 to 1.5 eV": 0.94}, "shares_at_the_fermi_level_percent": {"Mn 3d": 48, "Fe 3d": 30, "the rest": 22}, "states_at_the_fermi_level_per_eV_per_atom_of_its_element": {"Mn 3d": 0.39, "Fe 3d": 0.49}}, "structure": {"cell": {"a": 8.969, "b": 3.197, "c": 5.713, "beta": 108.33}, "sites": [["Mn", "2a", 0, 0, 0], ["Mn", "2a", 0.0034, 0, 0.5067], ["Mn", "2a", 0.3364, 0, 0.6762], ["Mn", "2a", 0.6724, 0, 0.3535], ["Fe", "2a", 0.3251, 0, 0.1591], ["Fe", "2a", 0.6728, 0, 0.8613]], "relaxed_in": "r²SCAN", "starting_structure": "a calculated one from the Alexandria database"}, "ground_state": {"method": "r²SCAN", "program": "our DFT code", "energy_above_hull_meV_per_atom": 51, "magnetic_order": "antiferromagnetic"}, "notes_on_the_results": {"notes": ["Within 1.5 eV of the Fermi level the density of states, per eV and atom and averaged over about 0.1 eV, is highest (1.34) at −1.40 eV. Within 1.5 eV of the Fermi level it is lowest (0.55) at +0.05 eV.", "The remaining notes are on the crystal's structure and ground state.", "The crystal's relaxation moved far from the starting structure."]}, "run_times": {"this_property": ["Our DFT code, r²SCAN single point with density of states (12 atoms, 12×12×12 k-mesh, 22×22×22 k-mesh for the density of states, spin-polarised): 10 min on 16 vCPUs (AMD EPYC)."]}}